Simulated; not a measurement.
{"formula": "CuBeGaSe3", "space_group": "Cm", "property": "point defect", "of": {"defect": "Mg on Ga's site"}, "method": {"name": "HSE06 supercell at one k-point, with the atoms held where r²SCAN left them after a search in PBEsol, and corrected for its size", "program": "VASP 6.6.1, with our DFT code for the band gap and the permittivities, and pydefect 0.10.1 for the correction"}, "notes": ["Charges from +1 to −1 were calculated, in a supercell of 54 atoms whose images lie 11.5 Å apart. There, at one mean-value k-point, away from Γ, VASP relaxed eight defect structures with PBEsol, and then, with r²SCAN, the best at each charge that the defect held. A relaxation stops, often at its first step in the second functional, once it is predicted to gain under 4 meV more in the first or 8 meV in the second, and that gain is counted. One that runs out of steps may have up to 50 meV left. The size correction (after Kumagai and Oba) uses a static permittivity of 9.7 to 10.3 by axis.", "Only the nearest neighbours are listed, so longer bonds may be left out.", "The remaining notes are on the crystal's structure and ground state.", "r²SCAN puts Cu's and Ag's filled d levels too high, so such a compound's gap is typically 0.6 to 1.1 eV too narrow, and can close."], "caution": "Some of these results are doubtful; see the notes after them.", "values": {"host_band_gap_eV": 1.79, "stable_charges": [0, -1], "transition_levels": [{"charges": "0/-1", "above_valence_band_eV": null, "below_conduction_band_eV": null}]}, "structure": {"cell": {"a": 12.736, "b": 3.841, "c": 5.482, "beta": 115.42}, "sites": [["Cu", "2a", 0, 0, 0], ["Be", "2a", 0.3395, 0, 0.3417], ["Ga", "2a", 0.6694, 0, 0.6829], ["Se", "2a", 0.1771, 0, 0.4139], ["Se", "2a", 0.4933, 0, 0.7338], ["Se", "2a", 0.8373, 0, 0.1153]], "relaxed_in": "r²SCAN", "starting_structure": "a calculated one, made by putting other elements into a structure from the Materials Project or the Crystallography Open Database and relaxing it with the learned potential PET-OMat"}, "ground_state": {"method": "r²SCAN", "program": "our DFT code", "energy_above_hull_meV_per_atom": 27, "magnetic_order": "none"}, "notes_on_the_results": {"notes": ["VASP then ran HSE06 on two of the defect's structures and on the perfect cell, with the atoms held. Those are the states that were stable in r²SCAN or might become so, and the hybrid hasn't tested any other charge. The valence-band top is the perfect cell's highest level, moved by r²SCAN's step from its k-point to the true top, and the gap of 1.8 eV is HSE06's by our DFT code.", "A carrier is widely spread in the hybrid. In so small a cell its exchange with itself and the size correction then make its level too deep, so that isn't settled. In our tests such acceptors came out 0.15 to 0.35 eV deeper than measured.", "As the Fermi level rises through the gap, the defect's charge goes from 0 to −1. (0/−1) isn't settled, and came out 0.15 eV above the valence-band top and 1.64 eV below the conduction-band bottom. No positive state was found to be stable in the gap.", "Counting from the valence-band top, the study from r²SCAN's energies, in the same gap, has (0/−1) shallow, about 0.12 eV from the valence-band top by a hydrogen-like model.", "At a charge of −1, it has 4 Se at 2.45 to 2.52 Å, where Ga had 4 Se at 2.38 to 2.45 Å. At a charge of 0, with one unpaired electron and 70% of the atoms' spin on three Cu and three Se, it has 4 Se at 2.47 to 2.53 Å, where Ga had 4 Se at 2.38 to 2.45 Å.", "At a charge of 0 a carrier has a wide orbital, which in so small a cell gains up to 0.12 eV too much by exchange with itself, so it may be bound that much less."], "on_the_method": {"known_error": "Only two deep acceptors' levels were checked, which were 0.06 and 0.13 eV deeper than measured."}}, "run_times": {"this_property": ["Our DFT code, r²SCAN single point (6 atoms, 72 k-points): 5 s on 4 vCPUs (AMD EPYC 9R45).", "Our DFT code, HSE06 single point with band energies (6 atoms, 135 k-points, bands at 4 k-points): 91 s on 16 vCPUs (AMD EPYC).", "Our DFT code, r²SCAN single point with band energies (6 atoms, 144 k-points, bands at 4 k-points): 9 s on 4 vCPUs (AMD EPYC).", "Our DFT code, r²SCAN DFPT Γ-point phonons, permittivity and Born charges with their ground state (6 atoms, 192 k-points, 1,296-point k-mesh for the density and further k-points of its own for the field's response): 2.0 min on 16 vCPUs (AMD EPYC).", "pydefect, finite-size charge corrections, 8 runs: 2 to 3 s each on 4 vCPUs (AMD EPYC), summing to 17 s.", "Its runs, timed or not, include those on the perfect crystal, and the semilocal search for the defect's structures."]}}